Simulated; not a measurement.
{"formula": "CsTaI6", "space_group": "C2/c", "property": "band gap", "method": {"name": "HSE06, without phonons or spin–orbit coupling, but for the values that name the coupling", "program": "dft", "known_error": "We have no test on such crystals, and in our tests on other compounds of early transition metals HSE06 was usually wider than the measured gap, mostly an edge of absorption, by 0.4 to 1.0 eV."}, "notes": ["The change that spin–orbit coupling makes to the gap is from HSE06 made self-consistent with it.", "Coordinates of k are in the reciprocal axes of the conventional cell."], "structure": {"cell": {"a": 13.571, "b": 7.075, "c": 13.753, "beta": 101.44}, "sites": [["Cs", "4e", 0, 0.0854, 0.25], ["Ta", "4c", 0.25, 0.25, 0], ["I", "8f", 0.0739, 0.4038, 0.8946], ["I", "8f", 0.147, 0.0693, 0.5346], ["I", "8f", 0.2124, 0.4121, 0.1712]], "relaxed_in": "r²SCAN+rVV10", "starting_structure": "a calculated one from the Materials Project"}, "values": {"band_gap_eV": 1.65, "gap_type": "direct", "valence_top_at": "Γ", "conduction_bottom_at": "Γ", "least_direct_gap_eV": 1.65, "band_gap_with_spin_orbit_eV": 1.27, "least_direct_gap_with_spin_orbit_eV": 1.27}, "ground_state": {"method": "r²SCAN+rVV10", "program": "dft", "energy_above_hull_meV_per_atom": 0, "band_gap_eV": 1.17, "band_gap_with_spin_orbit_eV": 0.83, "magnetic_order": "none"}, "notes_on_the_results": {"notes": ["The conduction bands are as low at the zone-boundary point k = (0.5, 0.5, −0.5), to within 0.01 eV."]}, "run_times": {"this_property": ["HSE06 single point with band energies (16 atoms, 24 k-points, bands at 4 k-points): 52 s on 32 vCPUs (AMD EPYC).", "HSE06 single point with band energies (16 atoms, 9 k-points, bands at 1 k-point): 27 s on 16 vCPUs (AMD EPYC).", "HSE06+SOC single point with band energies (16 atoms, 9 k-points, bands at 1 k-point): 2.2 min on 32 vCPUs (AMD EPYC).", "Together these used 1.8 vCPU-hours."]}}